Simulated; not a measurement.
{"formula": "TaB2", "space_group": "P6/mmm", "property": "the elastic constants, and the bulk, shear and Young's moduli, in HSE06", "method": {"name": "small strains in HSE06, starting from the crystal as relaxed in HSE06", "program": "dft", "run_in": "HSE06", "as_run": ["The DFT code strained the relaxed crystal in HSE06. Its stresses are corrected for a coarse k-mesh by runs of r²SCAN. r²SCAN has next to no gap there, so that correction is rough."], "in_general": "The crystal is relaxed in HSE06, with D3 dispersion if its ground state is in HSE06+D3 or has layers, chains or molecules, and strained slightly along each independent direction, in its magnetic order. Each cell's atoms are relaxed on a coarse k-mesh, and r²SCAN's change of stress on a fine one corrects for that, except in magnetic, correlated or nearly gapless insulators. The moduli are Hill's means at 0 K. The DFT code relaxes the crystal and each strained cell's atoms, and gives the stresses. Our own scripts combine them and fit the constants."}, "caution": "Some of these results are doubtful; see the notes after them.", "values": {"bulk_modulus_in_HSE06_in_GPa": 326, "shear_modulus_in_HSE06_in_GPa": 218, "Young's_modulus_in_HSE06_in_GPa": 535}, "structure": {"cell": {"a": 3.091, "c": 3.287}, "sites": [["Ta", "1a", 0, 0, 0], ["B", "2d", "1/3", "2/3", 0.5]], "relaxed_in": "HSE06", "starting_structure": "a measured one from the Crystallography Open Database"}, "notes_on_the_results": {"notes": ["The DFT code strained the relaxed crystal in HSE06. Its stresses are corrected for a coarse k-mesh by runs of r²SCAN. r²SCAN has next to no gap there, so that correction is rough.", "Elastic constants in GPa (atoms relaxed under strains of about 2%, x along a and y in the plane of a and b): C₁₁ = 646, C₁₂ = 147, C₁₃ = 216, C₃₃ = 494, C₄₄ = 230.", "A polycrystal, by Hill's mean: bulk modulus 326 GPa, shear modulus 218 GPa, Young's modulus 535 GPa, Poisson's ratio 0.23.", "With 1,331 k-points on the coarse mesh in place of 1,000, the bulk and shear moduli are 326 and 218 GPa, and single strains' stiffnesses move by up to 1%.", "Held at the hybrid's lattice and not its own, and with its atoms relaxed, r²SCAN gives a bulk modulus of 324 GPa and a shear modulus of 211 GPa."], "on_the_method": {"caveats": ["With 1,331 k-points on the coarse mesh in place of 1,000, the bulk and shear moduli are 326 and 218 GPa, and single strains' stiffnesses move by up to 1%."]}}, "run_times": {"this_calculation": ["r²SCAN relaxation in a fixed cell for the elastic constants, 5 runs (3 atoms, 12,672 k-points): from 3 s (1 step) to 59 s (3 steps) on 16 vCPUs (Intel Xeon), summing to 95 s.", "HSE06 relaxation in a fixed cell for the elastic constants, 4 runs (3 atoms, 10×10×10 k-mesh): from 14 s (1 step) to 62 s (3 steps) on 16 vCPUs (Intel Xeon), summing to 2.2 min.", "r²SCAN single point for the elastic constants, 10 runs (3 atoms): from 1 s (10×10×10 k-mesh) to 5 s (12,672 k-points) on 4 vCPUs (Intel Xeon), summing to 35 s.", "r²SCAN single point for the elastic constants, 2 runs (3 atoms, 12,672 k-points): 14 to 21 s each on 16 vCPUs (Intel Xeon).", "HSE06 single point for the elastic constants, 4 runs (3 atoms, 11×11×11 k-mesh): 27 to 62 s each on 16 vCPUs, summing to 3.0 min.", "Together these used 2.0 vCPU-hours."]}}